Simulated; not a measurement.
{"conductor": "NiAl (CsCl type)", "boundary": "Σ51 (117)[1-10] symmetric tilt boundary", "disorientation_deg": 22.8, "series": ["The resistance of grain boundaries in NiAl (CsCl type): symmetric tilt about [1-10]", "The resistance of the Σ51 (117)[1-10] symmetric tilt boundary in cubic conductors"], "method": "Landauer transmission at zero bias between two semi-infinite perfect crystals, from plane-wave PAW DFT in our DFT code, in r²SCAN, PBEsol and LAK (the meta-GGA of Lebeda, Aschebrock and Kümmel), all on one structure. The junction's potential comes from a slab of 244 atoms, with about 15 Å or more of each crystal, k-points that span 57 Å or more, Fermi–Dirac occupations at 300 K and no search for lower electronic states. Each crystal's potential comes from a bulk run of its own. The plane waves fade out smoothly around 480 eV in r²SCAN, 360 eV in PBEsol and 570 eV in LAK. The conductance per area, G, is averaged over the electrons' energies at 300 K, with the atoms at rest, and is summed over 417 inequivalent k-points in r²SCAN, which the program refined. With G₁ and G₂ the perfect crystals' ballistic conductances, the specific resistance is 1/G − (1/G₁ + 1/G₂)/2, a formula that takes the arriving electrons' directions to be randomised. 1 fΩ m² is 10⁻¹⁵ Ω m². In r²SCAN, PBEsol and LAK we left out the program's second self-consistent run, at 300 K and on refined k-points.", "structure_found_by": "The clean boundary is flat, ordered and at 0 K. 757 trials on interatomic potentials, ranked by the learned potential PET-MAD, proposed its forms, at the crystal's own composition. r²SCAN relaxed the best in a periodic bicrystal, whose boundaries are about 13 Å apart, and this is the lowest that ended soundly, or the simplest that ties with it. It was then set between two perfect crystals at r²SCAN's lattice, which were held at the offset of that bicrystal's grains, and r²SCAN relaxed the 19 Å between them again, in a slab with about 7 Å or more of each.", "tests": "On 15 ordered grain boundaries in 11 conductors, 25 Å of each crystal in the slab changed the resistance by at most 0.5%. Relaxing a region about 10 Å thicker around each of those boundaries changed its resistance by at most 2%. As a second code, SIESTA with TBtrans repeated 200 of our smaller ordered boundaries in PBEsol, on the same structures and by the same formula. Of those, 95 had a guest, and 183 were drawn at random. It gave no result on 2 more. Our DFT code's whole resistance differed from SIESTA's by a median 1.3%, and by at most 20%.", "lab_check": "We found no usable measurement of the resistance of a boundary or fault in such a compound. On elemental metals' clean boundaries this method missed its lab check, as in earlier studies, since real polycrystals resisted up to several times as much.", "results": {"r²SCAN": {"specific_resistance_fOhm_m2": 0.492, "conductance_per_fOhm_m2": 0.6644, "perfect_crystal's_ballistic_conductance_per_fOhm_m2": 0.987, "percent_of_channels_reflected": 32.7, "program's_estimate_of_the_k_sum's_error_in_the_conductance_percent": 0.6}, "PBEsol": {"specific_resistance_fOhm_m2": 0.472, "conductance_per_fOhm_m2": 0.6763, "perfect_crystal's_ballistic_conductance_per_fOhm_m2": 0.994, "percent_of_channels_reflected": 31.9, "program's_estimate_of_the_k_sum's_error_in_the_conductance_percent": 0.5}, "LAK": {"specific_resistance_fOhm_m2": 0.524, "conductance_per_fOhm_m2": 0.6489, "perfect_crystal's_ballistic_conductance_per_fOhm_m2": 0.983, "percent_of_channels_reflected": 34.0, "program's_estimate_of_the_k_sum's_error_in_the_conductance_percent": 0.7}}, "range_across_methods_as_percent_of_their_mean": 10.4, "resistivity_that_one_such_boundary_across_a_line_every_10_nm_would_add_uOhm_cm": {"r²SCAN": 4.92, "PBEsol": 4.72, "LAK": 5.24}, "copper_calculated_likewise": {"boundary": "Σ5 (210)[001] symmetric tilt boundary", "specific_resistance_fOhm_m2": {"r²SCAN": 0.142, "PBEsol": 0.14, "LAK": 0.146}, "this_boundary's_over_that": {"r²SCAN": 3.5, "PBEsol": 3.4, "LAK": 3.6}}, "the_boundary": {"about": "In r²SCAN, for the clean boundary in the periodic bicrystal. A bond joins unlike atoms within 3.1 Å. An atom is disturbed if its neighbours lie, as a root mean square, over a tenth of the shortest bond from their places in either grain.", "lattice_constants_A": [2.864, 2.864, 2.864], "energy_J_m2": 1.142, "excess_volume_A3_per_A2": 0.28, "repeat's_area_A2": 58.6, "the_boundary's_plane_is": "no mirror or glide plane", "disturbed_atoms_per_nm2": 37.6, "net_bonds_missing_per_nm2": 6.8, "shortest_distances_A": {"bicrystal": {"Al–Al": 2.54, "Al–Ni": 2.32, "Ni–Ni": 2.5}, "bulk": {"Al–Al": 2.86, "Al–Ni": 2.48, "Ni–Ni": 2.86}}}, "its_electrons": {"method": "r²SCAN", "percent_reflected_at_0.15_eV_below_the_Fermi_level_at_it_and_0.15_eV_above": [32, 33, 33]}, "structure": {"repeat_in_the_plane_A": [[4.05, 0.0, 0.0], [2.025, 14.4613, 0.0]], "lower_crystal": {"fills_the_heights_below_A": 3.557, "vectors_A": [[4.05, 0.0, 0.0], [2.025, 14.4613, 0.0], [2.025, 1.9849, 0.401]], "atoms_A": [["Ni", 2.025, 10.33, 6.465], ["Al", 2.025, 12.031, 8.269]]}, "atoms_between_A": [["Ni", 2.025, 10.893, 3.661], ["Al", 2.025, 4.659, 3.863], ["Ni", 4.05, 12.885, 4.046], ["Al", 4.05, 6.636, 4.263], ["Ni", 4.05, 0.411, 4.457], ["Al", 2.025, 8.619, 4.655], ["Ni", 2.025, 2.403, 4.863], ["Al", 4.05, 10.609, 5.046], ["Ni", 4.05, 4.384, 5.27], ["Al", 2.025, 12.603, 5.46], ["Ni", 2.025, 6.354, 5.673], ["Al", 2.025, 0.126, 5.861], ["Ni", 4.05, 8.33, 6.04], ["Al", 4.05, 2.12, 6.264], ["Ni", 2.025, 10.317, 6.442], ["Al", 2.025, 4.117, 6.697], ["Ni", 4.05, 12.291, 6.845], ["Al", 4.05, 6.08, 7.103], ["Ni", 2.025, 14.31, 7.281], ["Al", 2.025, 8.031, 7.467], ["Ni", 2.025, 1.855, 7.662], ["Al", 4.05, 10.005, 7.829], ["Ni", 4.05, 3.808, 8.098], ["Al", 2.025, 12.026, 8.253], ["Ni", 2.025, 5.829, 8.575], ["Al", 4.05, 14.015, 8.616], ["Ni", 4.05, 7.802, 8.914], ["Al", 4.05, 1.557, 9.063], ["Ni", 2.025, 9.694, 9.222], ["Al", 2.025, 3.541, 9.52], ["Ni", 4.05, 11.618, 9.602], ["Al", 4.05, 5.548, 9.911], ["Ni", 2.025, 13.83, 10.028], ["Al", 2.025, 7.529, 10.448], ["Ni", 2.025, 1.29, 10.473], ["Al", 4.05, 9.42, 10.763], ["Ni", 4.05, 3.101, 10.918], ["Al", 2.025, 11.335, 10.969], ["Al", 4.05, 13.437, 11.212], ["Ni", 2.025, 5.262, 11.254], ["Ni", 4.05, 7.321, 11.971], ["Al", 4.05, 0.979, 12.257], ["Ni", 2.025, 9.152, 12.374], ["Al", 2.025, 2.883, 12.388], ["Ni", 4.05, 11.201, 12.407], ["Ni", 2.025, 13.108, 12.469], ["Al", 4.05, 4.943, 12.488], ["Al", 4.05, 13.218, 13.739], ["Ni", 2.025, 4.879, 13.763], ["Al", 2.025, 11.182, 13.84], ["Al", 4.05, 9.15, 13.875], ["Ni", 4.05, 2.941, 13.887], ["Al", 2.025, 7.235, 14.114], ["Ni", 2.025, 1.112, 14.28], ["Ni", 2.025, 13.619, 14.911], ["Al", 4.05, 5.256, 15.056], ["Ni", 4.05, 11.315, 15.212], ["Al", 2.025, 3.249, 15.423], ["Ni", 2.025, 9.382, 15.447], ["Al", 4.05, 1.35, 15.76], ["Ni", 4.05, 7.575, 15.848], ["Al", 4.05, 13.798, 16.259], ["Ni", 2.025, 5.642, 16.28], ["Al", 2.025, 11.754, 16.563], ["Ni", 4.05, 3.542, 16.84], ["Al", 4.05, 9.737, 16.961], ["Ni", 2.025, 1.612, 17.231], ["Al", 2.025, 7.821, 17.329], ["Ni", 2.025, 14.075, 17.563], ["Al", 4.05, 5.869, 17.747], ["Ni", 4.05, 12.011, 17.962], ["Al", 2.025, 3.897, 18.174], ["Ni", 2.025, 10.066, 18.384], ["Al", 4.05, 1.863, 18.611], ["Ni", 4.05, 8.112, 18.78], ["Al", 4.05, 14.322, 18.994], ["Ni", 2.025, 6.144, 19.148], ["Al", 2.025, 12.346, 19.372], ["Ni", 4.05, 4.147, 19.581], ["Al", 4.05, 10.365, 19.792], ["Ni", 2.025, 2.161, 19.99], ["Al", 2.025, 8.385, 20.189], ["Ni", 4.05, 0.152, 20.377], ["Al", 4.05, 6.41, 20.574], ["Ni", 4.05, 12.63, 20.797], ["Al", 2.025, 4.43, 20.978], ["Ni", 2.025, 10.657, 21.199], ["Al", 4.05, 2.434, 21.388], ["Ni", 4.05, 8.673, 21.602], ["Al", 2.025, 0.446, 21.782], ["Ni", 2.025, 6.687, 21.999], ["Al", 2.025, 12.923, 22.187], ["Ni", 4.05, 4.704, 22.379], ["Al", 4.05, 10.938, 22.594]], "upper_crystal": {"fills_the_heights_above_A": 22.689, "vectors_A": [[-4.05, 0.0, 0.0], [-2.025, -14.4613, 0.0], [-2.025, -1.9849, 0.401]], "atoms_A": [["Ni", 4.05, 4.132, 19.581], ["Al", 4.05, 2.43, 21.386]]}}, "run_times": ["r²SCAN relaxation between two leads, in our DFT code (164 atoms): 15 s on one H200.", "r²SCAN transmission in our DFT code (244 atoms): 3,313 s on 32 vCPUs (AMD EPYC).", "PBEsol transmission in our DFT code (244 atoms): 3,101 s on 32 vCPUs (Intel Xeon).", "LAK transmission in our DFT code, in which at least one calculation stopped for want of memory (244 atoms): 463 s on 32 vCPUs (AMD EPYC).", "LAK transmission in our DFT code (244 atoms): 298 s on one H100."]}